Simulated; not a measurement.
{"step": "Rh(CH2CHCH2)3* → Rh(CH2CHCH2)2* + CH2CHCH2*", "covered_by": "H*, 20 in the cell, or 12.7 a nm²", "face": "Rh(111)", "about": "Part of a network of reactions for the thermal atomic layer deposition of Rh on itself. The slab was cut from the crystal at rev-vdW-DF2's lattice (a = 3.811 Å), and is 6.6 Å thick, with its lowest 50% of atoms held. In rev-vdW-DF2's tests of this slab with Cl, CO and an adatom, a finer k-mesh than the energies' moved an energy of adsorption by up to 0.01 eV (0.6%), a wider cell (where the site was the same) by 0.04 eV (2.1%), and more held layers by 0.06 eV (3.0%), where the percentages are of those energies' mean size. The clean slab has no moment in rev-vdW-DF2, but r²SCAN+rVV10 has a magnetic state that is 3 meV an atom lower, which isn't used.", "method": "Plane-wave PAW DFT in our DFT code. rev-vdW-DF2 made the structures and vibrations, from starts that learned potentials proposed, and r²SCAN+rVV10, optB88-vdW and RPBE are single points on those structures. optB88-vdW is close kin to rev-vdW-DF2, so their agreement shows little. RPBE has no dispersion, so it binds large fragments too weakly, to the slab and to each other. A star marks what is adsorbed. Energies are electronic, with no zero-point energy unless they say so. PET-MAD ran with D3 dispersion. The slab is Rh100, with its lowest 50 atoms held, in a cell of 1.57 nm² by 27.5 Å, with a dipole correction. Its k-mesh is 2×2 shifted for structures and 3×3 for energies, which are extrapolated from a Gaussian smearing of 0.2 eV. Each energy had a search for lower electronic states. rev-vdW-DF2's also tested for a magnet, and the other methods have spin only where it found one. In a bond or a structure the slab's atoms are marked (s) and the layer's (l), and z is from the slab's highest atom under the layer alone. Atoms count as bonded within 1.22 times the sum of their covalent radii plus 0.1 Å, and hollows of different stacking aren't told apart. Wavenumbers are with the slab held still, so by the reduced mass the stretch of a bond to one of its atoms is too low, by up to about half where that atom is much the lighter. The layer is held still too, so the stretch of a heavy atom's bond to one of its light atoms can be several times too low. The layer's copies are spectators, and whatever the equation names is added to them. Every structure has that same count, which stay whole on the slab but are arranged anew, and its energy is taken against the layer alone, as its own search arranged it, which needn't be the lowest way. What is added can squeeze the spectators into the rest of a small cell, which can cost more than on a wide face at this coverage. Only a metal atom that is added, bare or in a complex, may bond to spectators, and not if one of its ligands is their like. Any other bond to one counts as another species, and so as another step. Whether such a layer would form, or last at a process's temperature, isn't tested here. Each reactant and product is at its lowest found, in a cell of its own with the whole layer. But Rh(CH2CHCH2)3* was sought by landing the free molecule, so a lower form may lie behind a barrier. A path may pass through such a form, and the values still count from the given one.", "the_layer_alone_in_rev-vdW-DF2": {"copies_by_their_bonds": {"H to 3 Rh": 20}}, "search": "The learned potential PET-MAD began 32 scans, tried tops in 80 further arrangements of the spectators, and refined the lowest. A further search put DFT's top on the clean face among the spectators. DFT tried only the lowest few paths, and a lower one may exist. Moves between sites, of the spectators too, are taken to be faster than the step.", "known_errors": ["Against 15 barriers of small molecules on Ru, Rh, Ir and NiAl, derived from measurements (three are those of functionals that match molecular beams, one of them RPBE), the mean absolute error was 0.41 eV (46% of the mean size) in rev-vdW-DF2, 0.50 (55%) in r²SCAN+rVV10, 0.35 (39%) in optB88-vdW and 0.16 (18%) in RPBE. On average rev-vdW-DF2 put the 7 from the gas 0.56 eV (77%) too low, the 5 splittings on the surface 0.29 eV (31%) too low and the 3 recombinations 0.28 eV (22%) too high. In rev-vdW-DF2, 29 differences between them of over 0.2 eV (0.87 on average) were 58% off, and 86% had the right sign. So rev-vdW-DF2 missed our pass mark (0.2 eV and 25%, with differences under 50% off and 85% right in sign). RPBE met it. Trends between faces are barely tested. No measured case had a halogen, a precursor or a large ligand, or was on Mo or a silicide.", "In all 26 whole reactions that were checked against tabulated enthalpies (of metal halides, carbonyls and RuO₄), all four methods put the way from the gaseous precursor to the film too far uphill, by a mean 1.6 to 1.9 eV a molecule (47% to 57% of the mean size). Their spread doesn't show this error, and how it's shared among the steps is unknown.", "That check is of clean faces. Among spectators only two values were checked, water's binding among O on Ru and CO's barrier to burning among O on Rh (with 0.44 of a layer, against the measured 0.5), and the mean absolute error was 0.18 eV (20% of the mean size) in rev-vdW-DF2, 0.33 (37%) in r²SCAN+rVV10, 0.18 (21%) in optB88-vdW and 0.27 (30%) in RPBE. These are too few for a pass.", "A lower arrangement may exist. A fragment that is no step's reactant has seldom had such a start.", "Of 161 random states and tops on covered faces, a search twice as long from another seed found one lower by over 0.1 eV for 29 (18%), by 1.12 eV at most, and only a higher one for 25. It found one for 1 of the 2 that had none.", "In 14 random cases with no spin in the narrower cells, VASP's r²SCAN+rVV10 gave the saddles' heights over their two ends within 0.008 eV of this program's on average (1.0% of their mean size), and 0.04 eV at worst."], "outcome": "The top is a saddle that was converged on DFT's forces, with a negative curvature along its mode. DFT relaxations from its two sides gave the structures before and after it. Those could stop at 0.05 eV/Å, so either may be a shelf and no true minimum. It's the highest point of a path of several stages, not all of which DFT followed.", "top_above_the_reactants_eV": {"covered": {"rev-vdW-DF2": 0.24, "r²SCAN+rVV10": 0.24, "optB88-vdW": 0.19, "RPBE": 0.42, "range": "0.23 eV, 84% of their mean size (0.05 eV without RPBE)"}, "clean": {"rev-vdW-DF2": 0.0, "r²SCAN+rVV10": -0.05, "optB88-vdW": 0.02, "RPBE": -0.05}}, "top_above_the_free_molecule_eV": {"covered": {"rev-vdW-DF2": -0.85, "r²SCAN+rVV10": -1.23, "optB88-vdW": -0.97, "RPBE": 0.82, "range": "2.05 eV, 212% of their mean size (0.38 eV without RPBE)", "signs": "differ, but only by RPBE's"}, "clean": {"rev-vdW-DF2": -2.86, "r²SCAN+rVV10": -3.44, "optB88-vdW": -2.82, "RPBE": -0.27}}, "rise_of_the_top_from_the_clean_face_eV": {"rev-vdW-DF2": 2.0, "r²SCAN+rVV10": 2.21, "optB88-vdW": 1.86, "RPBE": 1.09, "range": "1.12 eV, 63% of their mean size (0.35 eV without RPBE)", "signs": "agree"}, "rates": {"about": "By transition-state theory, at kT/h over the highest in free energy of the top and the two sides, with no tunnelling, diffusion or count of equivalent paths. Where two fragments meet, a constant is per site, and is to be multiplied by both coverages. The adsorbate's atoms vibrate harmonically on a rigid slab, with imaginary modes and those under 50 cm⁻¹ raised to that, which understates the entropy of what is loosely bound. They leave out the layer's own vibrations and the entropy of its arrangements. The products apart have no energy here, so no rise to them is counted.", "°C": [200, 300, 400], "forward": {"rev-vdW-DF2_zero_point_change_to_the_top_eV": -0.04, "rev-vdW-DF2_prefactor_over_the_top_at_300_°C_per_s": "2.7e+12", "log10_rate_constant_per_s": {"rev-vdW-DF2": [10.2, 10.6, 10.9], "r²SCAN+rVV10": [10.2, 10.6, 10.9], "optB88-vdW": [10.8, 11.0, 11.2], "RPBE": [8.3, 9.1, 9.6], "range": [2.5, 1.9, 1.6], "range_without_RPBE": [0.6, 0.4, 0.3]}}, "from_the_gas": {"about": "Of an ideal gas that is trapped at every collision, and then either leaves or takes this step, on 15 sites a nm². It assumes a free way to where the path begins, which may be a ready hole in the layer, so the real chance may be orders of magnitude lower.", "collisions_per_site_and_s_at_10_Pa": [5400.0, 4900.0, 4500.0], "log10_chance_per_collision_if_the_way_in_is_free": {"rev-vdW-DF2": [0.0, 0.0, 0.0], "r²SCAN+rVV10": [0.0, 0.0, 0.0], "optB88-vdW": [0.0, 0.0, 0.0], "RPBE": [-13.8, -12.2, -11.0], "range": [13.8, 12.2, 11.0], "range_without_RPBE": [0.0, 0.0, 0.0]}}}, "in_rev-vdW-DF2": {"apart": {"Rh(CH2CHCH2)3*": "C to 1 Rh (×3)"}, "along_the_path": {"before": {"eV_against_the_top_on_the_structures_mesh": -0.12, "parting_Rh1–C23_Å": 2.31, "bonded": "C to 1 Rh (×3)"}, "top": {"eV_against_the_top_on_the_structures_mesh": 0.0, "parting_Rh1–C23_Å": 2.8, "bonded": "C to 1 Rh (×3)"}, "after": {"eV_against_the_top_on_the_structures_mesh": -1.11, "parting_Rh1–C23_Å": 4.06, "bonded": "Rh to 3 Rh; C to 1 Rh (×3); Rh to a spectator's H (×2)"}}, "at_the_top": {"bonds_to_the_slab_Å": {"C18–Rh(s)": [2.14], "C21–Rh(s)": [2.25], "C23–Rh(s)": [2.13]}, "own_bonds_Å": {"Rh1–C2": 2.13, "Rh1–C5": 2.12, "C2–C5": 1.43, "Rh1–C7": 2.18, "C5–C7": 1.41, "Rh1–C10": 2.19, "Rh1–C13": 2.14, "C10–C13": 1.4, "Rh1–C15": 2.12, "C13–C15": 1.43, "C18–C21": 1.46, "C21–C23": 1.42, "Rh1–H24": 1.95}, "bader_charge_e": 0.37, "bader_charges_e": {"Rh1": 0.47, "C2": -0.07, "C5": -0.07, "C7": -0.09, "C10": -0.14, "C13": -0.04, "C15": -0.07, "C18": -0.08, "C21": -0.07, "C23": -0.14}, "work_function_eV": {"the_layer_alone": 5.44, "with_it": 3.81}, "wavenumbers_cm-1": "61i 31 48 54 61 92 110 111 132 143 161 191 321 327 349 354 380 381 396 405 407 487 508 554 700 706 740 750 753 760 805 869 897 903 907 923 930 940 945 963 965 971 976 1008 1012 1155 1177 1181 1184 1209 1217 1285 1373 1376 1395 1426 1445 1454 1473 1479 2682 2971 2989 2996 3002 3014 3034 3035 3049 3065 3077 3094 3100 3101 3120", "to_the_nearest_spectators_Å": ["H12–H(l) 2.17", "H6–H(l) 2.20", "H25–H(l) 2.35"], "structure_Å": "Rh1 0.00 0.00 3.76; C2 2.13 -0.05 3.75; H3 2.58 0.37 2.84; H4 2.49 0.38 4.70; C5 1.62 -1.37 3.72; H6 1.66 -1.96 2.80; C7 0.79 -1.75 4.80; H8 1.00 -1.40 5.82; H9 0.18 -2.65 4.73; C10 -1.50 1.60 3.70; H11 -2.33 1.07 4.18; H12 -1.72 2.09 2.74; C13 -0.39 1.99 4.46; H14 0.31 2.75 4.09; C15 -0.04 1.14 5.55; H16 -0.83 0.68 6.16; H17 0.91 1.30 6.07; C18 -2.45 -4.02 2.17; H19 -2.14 -4.99 2.57; H20 -3.41 -3.67 2.59; C21 -1.41 -3.01 2.14; H22 -0.37 -3.35 2.26; C23 -1.67 -1.62 2.20; H24 -0.82 -0.89 2.23; H25 -2.65 -1.23 2.51; Rh(s) -2.83 -4.34 0.09; Rh(s) -1.52 -2.03 0.11; H(l) -2.88 1.87 0.92; H(l) 2.50 -2.82 0.95; H(l) -4.21 -0.46 0.93"}}, "notes": ["Rh(CH2CHCH2)3* is bound differently on the clean face (Rh to 3 Rh; C to 1 Rh (×3); C to 2 Rh; H to 1 Rh), so the two faces' values are of unlike states.", "The two faces' tops are bound in unlike ways, so their difference includes a change of path.", "Where a top lies below the reactants or the products, the barrier is only the rise to the higher of those.", "In RPBE the reactant lies above the free molecule at this structure, so barriers and rates from that state mean little there."], "doubts": ["The barrier to getting through the layer from the gas has no estimate here, and may be what limits this step.", "Some of these results are doubtful; see the notes after them."], "notes_on_the_results": {"doubts": ["On PET-MAD 8 of 64 starts of Rh(CH2CHCH2)3* on the clean face broke up, so it may split as it lands. Its state is only the lowest that stayed whole."]}, "run_times": ["a search for a fragment's layers with the learned potential PET-MAD (137 atoms): 1,607 s on 16 vCPUs (AMD EPYC).", "anneals by molecular dynamics, and relaxations with a learned potential, and not DFT (120 atoms): 125 s on one shared H100.", "relaxations with a learned potential, and not DFT (120 atoms): 1 s on one shared H100.", "rev-vdW-DF2 relaxation of a slab in our DFT code, 4 runs (120 atoms): 61 to 103 s each on 16 vCPUs (AMD EPYC).", "rev-vdW-DF2 single point on a slab in our DFT code, with a search for lower electronic states, 4 runs (120 to 145 atoms): 51 to 1,141 s each on 16 vCPUs (AMD EPYC).", "a search for a fragment's poses with the learned potential PET-MAD (125 atoms): 641 s on 16 vCPUs (AMD EPYC).", "a search for a step's saddles with the learned potential PET-MAD, 3 runs (125 to 145 atoms): 3,005 to 4,351 s each on 16 vCPUs (AMD EPYC).", "a search for a fragment's poses among spectators with the learned potential PET-MAD (145 atoms): 294 s on 16 vCPUs (AMD EPYC).", "rev-vdW-DF2 search for a saddle and its ends in our DFT code, with the learned potential PET-MAD choosing the steps, 2 runs (145 atoms): 1,726 to 10,453 s each on 16 vCPUs (AMD EPYC, Intel Xeon).", "r²SCAN+rVV10 single point on a slab in our DFT code, with a search for lower electronic states, 2 runs (120 to 145 atoms): 568 to 740 s each on 16 vCPUs (AMD EPYC, Intel Xeon).", "optB88-vdW single point on a slab in our DFT code, with a search for lower electronic states, 2 runs (120 to 145 atoms): 106 to 184 s each on 16 vCPUs (AMD EPYC).", "RPBE single point on a slab in our DFT code, with a search for lower electronic states, 2 runs (120 to 145 atoms): 122 to 128 s each on 16 vCPUs (AMD EPYC).", "rev-vdW-DF2 force constants of an adsorbate by finite differences in our DFT code, 5 runs (145 atoms): 1,605 to 1,790 s each on 16 vCPUs (AMD EPYC)."]}